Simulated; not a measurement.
{"formula": "TaHS", "space_group": "P-3m1", "property": "relaxed structure and formation energy", "method": {"name": "r²SCAN+rVV10", "program": "dft", "known_error": "On layered crystals in our tests, it missed measured formation enthalpies by 0.08 eV per atom and volumes by 1.9% on average. Its competing phases and elements may have used any of our builds. Put on one zero, their energies agreed within 0.13 meV per atom in nine of ten, but about one magnetic run in fifty ended in another state."}, "notes": ["A learned potential took the relaxation's first steps, and DFT finished it. No distortion of lower symmetry was looked for, except any that an order of spins or orbitals brings, so the crystal may be unstable against one.", "The values with spin–orbit coupling rest on a further run, with no atom moved. All the others leave it out.", "The hull is built from a list of measured and predicted phases of these elements, in the same method. Most of those were relaxed by a learned potential and then loosely by DFT, which in a few left the potential's cell as it was.", "In our tests the cohesive energies of 22 transition metals missed by 0.4 eV per atom on average, and a compound carries its elements' errors in proportion.", "The formation energy leaves out zero-point energy, which matters with so much hydrogen.", "The formation energy is relative to bcc Ta, H₂ molecules and orthorhombic S₈.", "Our list of phases has no other structure of this formula, so none was compared."], "caution": "Some of these results are doubtful; see the notes after them.", "structure": {"cell": {"a": 3.229, "c": 8.979}, "sites": [["Ta", "2d", "1/3", "2/3", 0.1467], ["H", "2c", 0, 0, 0.1014], ["S", "2d", "1/3", "2/3", 0.6752]], "relaxed_in": "r²SCAN+rVV10", "before_relaxation": {"source": "a calculated one from the Alexandria database", "space_group": "P-3m1", "cell": {"a": 3.244, "c": 9.449}, "sites": [["Ta", "2d", "1/3", "2/3", 0.1405], ["H", "2c", 0, 0, 0.095], ["S", "2d", "1/3", "2/3", 0.6892]]}}, "values": {"formation_energy_eV_per_atom": -0.763, "energy_above_hull_meV_per_atom": 0, "cohesive_energy_eV_per_atom": 5.35, "band_gap_eV": 0.0, "states_at_fermi_level_per_eV_per_atom": 0.12, "unenhanced_sommerfeld_coefficient_mJ_per_K2_per_mol_of_atoms": 0.29, "density_g_per_cm3": 8.77, "volume_Å3_per_atom": 13.51, "magnetic_order": "none", "formation_energy_with_spin_orbit_eV_per_atom": -0.761, "band_gap_with_spin_orbit_eV": 0.0, "states_at_fermi_level_with_spin_orbit_per_eV_per_atom": 0.12, "dimensions_of_bonding": 2, "is_polar": false, "nearest_neighbours_Å": {"H–H": 1.82, "Ta–H": 1.91, "Ta–S": 2.46}, "neighbours": {"Ta": "3 H at 1.91 Å and 3 S at 2.46 Å", "H": "1 H at 1.82 Å and 3 Ta at 1.91 Å", "S": "3 Ta at 2.46 Å"}, "shortest_distances_of_other_pairs_Å": {"Ta–Ta": 3.23}, "lowest_mixture_of_other_formulas": [{"formula": "Ta5S8", "space_group": "P6_3/mmc", "share_of_atoms": 0.542, "formation_energy_eV_per_atom": -1.259, "structure_is_by_analogy": true}, {"formula": "Ta3H8", "space_group": "Pm-3m", "share_of_atoms": 0.458, "formation_energy_eV_per_atom": -0.15, "structure_is_by_analogy": true}], "energy_above_that_mixture_meV_per_atom": -12}, "notes_on_the_results": {"notes": ["The states at the Fermi level are averaged over about 0.1 eV. Its bands overlap so little that this average may be what gives it most of them, so they and the Sommerfeld coefficient are only rough.", "Through its 3 H and 3 S, Ta shares edges with 6 Ta.", "The strongest bonds, judged by their lengths, form layers, and the shortest contact between those is S–S at 3.66 Å.", "The relaxed crystal is itself among the listed phases, one from Alexandria.", "No lower state came from starting with parallel spins.", "It has no gap, as the valence and conduction bands overlap, by at least 0.16 eV.", "With spin–orbit coupling it has no gap, as the valence and conduction bands overlap by at least 0.16 eV. Without it there is none, as they overlap by at least 0.16 eV. The two overlaps come from different k-points, so a change in them needn't all be the coupling's.", "Its bands, in r²SCAN+rVV10, touch or overlap only slightly, and that functional can close a real gap."]}, "run_times": {"relaxation_and_ground_state": ["The learned potential PET-MAD, first guess at the structure, which DFT may not use (6 atoms): 19 s on 4 vCPUs (Intel Xeon).", "r²SCAN+rVV10 single point, 4 runs (6 atoms): from 5 s to 9 s (both of those: 484 k-points, spin-polarised, light settings) on 4 vCPUs (Intel Xeon), summing to 28 s.", "r²SCAN+rVV10 relaxation, 2 runs (6 atoms): 9 s (576 k-points, 8 steps) and 12 s (1,125 k-points, 5 steps) on 16 vCPUs (Intel Xeon).", "r²SCAN+rVV10 single point with band energies, 2 runs (6 atoms, 576 k-points): 6 s (bands at 323 k-points) and 9 s (bands at 961 k-points) on 16 vCPUs (Intel Xeon).", "r²SCAN+rVV10 single point with band energies (6 atoms, 576 k-points, bands at 44 k-points): 11 s on 4 vCPUs (Intel Xeon).", "r²SCAN+rVV10 single point with density of states (6 atoms, 243 k-points, 1,944-point k-mesh for the density of states): 11 s on 4 vCPUs (Intel Xeon).", "r²SCAN+rVV10+SOC single point with density of states (6 atoms, 243 k-points, 1,944-point k-mesh for the density of states): 11 s on 16 vCPUs (Intel Xeon).", "r²SCAN+rVV10+SOC single point with band energies (6 atoms, 243 k-points, bands at 10 k-points): 12 s on 4 vCPUs (Intel Xeon).", "Together these used 18 vCPU-minutes."]}}